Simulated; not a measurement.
{"formula": "RbBa2Os3O12", "space_group": "R-3m", "property": "electric field gradients and quadrupole couplings", "method": {"name": "r²SCAN", "program": "dft", "known_error": "These runs use the DFT code's usual PAW data, as the ground state did."}, "notes": ["The gradients are for atoms at rest. Vzz is the tensor's principal value of largest size. A coupling is the size of eQVzz/h, for the isotope's tabulated quadrupole moment Q (Stone, IAEA, INDC(NDS)-0833, 2021). A site's number counts its element's sites in the structure's order.", "Spin–orbit coupling is left out, which can move the gradients at and beside Os. In our tests it moved some heavy elements' by next to nothing, and Bi's in Bi₂Se₃ by over half.", "We haven't compared a gradient at Os with measurement, so the known error doesn't cover it.", "The gradients are those of the magnetic state, whose order, uneven filling of the orbitals or slight distortion can give a site a gradient or an asymmetry that the structure's symmetry forbids. Where it makes a site's atoms differ, the largest is given. An NQR line leaves out the hyperfine field of that order, which would split it.", "The remaining notes are on the crystal's structure and ground state.", "Without a U, r²SCAN can turn an insulating oxide or halide with moments into a metal.", "r²SCAN can give a metal moments that are too large, or that the real one lacks, and can choose the wrong order."], "caution": "Some of these results are doubtful; see the notes after them.", "values": {"sites": {"Rb": {"Vzz_1e21_V_per_m2": -0.69, "asymmetry": 0.0, "isotope": "87Rb", "quadrupole_coupling_size_MHz": 2.23, "highest_NQR_line_MHz": 1.12}, "Ba": {"Vzz_1e21_V_per_m2": -6.78, "asymmetry": 0.0, "isotope": "137Ba", "quadrupole_coupling_size_MHz": 38.7, "highest_NQR_line_MHz": 19.4}, "Os": {"Vzz_1e21_V_per_m2": -17.6, "asymmetry": 0.03, "Vzz_axis": "at 15° to its shortest bond (to O)", "isotope": "189Os", "quadrupole_coupling_size_MHz": 366, "highest_NQR_line_MHz": 183}, "O1": {"Vzz_1e21_V_per_m2": -3.53, "asymmetry": 0.01, "isotope": "17O", "quadrupole_coupling_size_MHz": 2.19, "highest_NQR_line_MHz": 0.656}, "O2": {"Vzz_1e21_V_per_m2": 8.69, "asymmetry": 0.29, "isotope": "17O", "quadrupole_coupling_size_MHz": 5.38, "highest_NQR_line_MHz": 1.59}}}, "structure": {"cell": {"a": 7.26, "c": 17.006}, "sites": [["Rb", "3a", 0, 0, 0], ["Ba", "6c", 0, 0, 0.3938], ["Os", "9d", 0.5, 0, 0.5], ["O", "18h", 0.1271, 0.8729, 0.733], ["O", "18h", 0.1361, 0.8639, 0.1437]], "relaxed_in": "r²SCAN", "starting_structure": "a calculated one from the Alexandria database"}, "ground_state": {"method": "r²SCAN", "program": "dft", "energy_above_hull_meV_per_atom": 28, "magnetic_order": "ferromagnetic", "kind_of_order_is_decided_in_this_method": false}, "notes_on_the_results": {"notes": ["Among the atoms of Os, Vzz lies along 3 different directions.", "By Löwdin's projections in the DFT code, Os's d orbitals hold 5.61 electrons, and dxy + dx²−y² − (dxz + dyz)/2 − dz² is +0.59, with z along the axis of Vzz. These counts move charge from anions to cations, so they compare only between sites with like neighbours, and to about 0.03 electron. A positive imbalance makes Vzz more positive, but uneven p orbitals, which aren't counted, often outweigh it.", "At Rb, Ba, O1 and O2, a coarser mesh of k-points may change the gradient by up to a quarter, or by 0.04 × 10²¹ V/m² where it is small.", "The remaining notes are on the crystal's structure and ground state.", "The magnetic order is undecided, since a rougher run with opposed spins, which are slight within the atomic spheres, ended near or below parallel spins and wasn't followed up."]}, "run_times": {"this_property": ["r²SCAN single point with electric field gradients (18 atoms, 9×9×9 k-mesh, spin-polarised): 70 s on 16 vCPUs (Intel Xeon).", "r²SCAN single point with electric field gradients on a coarser k-mesh as a check (18 atoms, 7×7×7 k-mesh, spin-polarised): 86 s on 4 vCPUs (Intel Xeon).", "r²SCAN single point (18 atoms, 7×7×7 k-mesh, spin-polarised): 51 s on 16 vCPUs (Intel Xeon).", "Together these used 38 vCPU-minutes."]}}